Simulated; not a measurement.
{"formula": "HgAl2Se4", "space_group": "I-4", "property": "point defect", "of": {"defect": "Hg vacancy"}, "method": {"name": "HSE06 supercell at one k-point, with the atoms held where r²SCAN left them after a search in PBEsol, and corrected for its size", "program": "VASP 6.6.1, with our DFT code for the band gap and the permittivities, and pydefect 0.10.1 for the correction", "known_error": "This sort of defect wasn't checked systematically, but donors' levels deeper than 0.1 eV were 0.3 eV from measured ones on average, and anion vacancies' 0.5 eV; it binds localised holes less deeply than our study in r²SCAN, by up to 2 eV in the widest gaps."}, "notes": ["Charges from +4 to −2 were calculated, in a supercell of 56 atoms whose images lie 11.6 Å apart. There, at one mean-value k-point, away from Γ, VASP relaxed 48 defect structures with PBEsol, and then, with r²SCAN, the best at each charge that the defect held. A relaxation stops, often at its first step in the second functional, once it is predicted to gain under 4 meV more in the first or 8 meV in the second, and that gain is counted. One that runs out of steps may have up to 50 meV left. The size correction (after Kumagai and Oba) uses a static permittivity of 10.0 to 11.5 by axis.", "At a charge of 0 or above, the vacancy's holes can bond the anions around it in many ways. So further starting structures brought those anions together, or moved one towards the empty site. The most promising new structures, if any, were also relaxed in r²SCAN, and count where it finds them clearly lower. A still lower one isn't ruled out.", "The remaining notes are on the crystal's structure and ground state.", "The gap in r²SCAN is typically 20 to 30% too narrow, by our tests.", "With spin–orbit coupling a gap in r²SCAN is usually too narrow, so it needn't be nearer the real one than the gap without."], "caution": "Some of these results are doubtful; see the notes after them.", "structure": {"cell": {"a": 5.811, "c": 10.819}, "sites": [["Hg", "2a", 0, 0, 0], ["Al", "2b", 0, 0, 0.5], ["Al", "2c", 0, 0.5, 0.25], ["Se", "8g", 0.2279, 0.2307, 0.6377]], "relaxed_in": "r²SCAN", "starting_structure": "a measured one from the Crystallography Open Database"}, "values": {"host_band_gap_eV": 2.41, "stable_charges": [2, 0, -1, -2], "further_charges_may_be_stable": true, "transition_levels": [{"charges": "+2/0", "above_valence_band_eV": 0.78, "below_conduction_band_eV": 1.63}, {"charges": "0/-1", "above_valence_band_eV": 0.89, "below_conduction_band_eV": 1.52}, {"charges": "-1/-2", "above_valence_band_eV": 1.01, "below_conduction_band_eV": 1.4}]}, "ground_state": {"method": "r²SCAN", "program": "our DFT code", "energy_above_hull_meV_per_atom": 0, "magnetic_order": "none"}, "notes_on_the_results": {"notes": ["VASP then ran HSE06 on eight of the defect's structures and on the perfect cell, with the atoms held. Those are the states that were stable in r²SCAN or might become so, and the hybrid hasn't tested any other charge. The valence-band top is the perfect cell's highest level, moved by r²SCAN's step from its k-point to the true top, and the gap of 2.4 eV is HSE06's by our DFT code. These values leave out spin–orbit coupling, which narrows the ground state's gap by 0.12 eV.", "As the Fermi level rises through the gap, the defect's charge goes from +2 to 0, then −1, then −2. (+2/0) lies 0.78 eV above the valence-band top and 1.63 eV below the conduction-band bottom. It takes more than one electron at once (negative U), and there the charge +1 lies 0.31 eV higher. (0/−1) lies 0.89 eV above the valence-band top and 1.52 eV below the conduction-band bottom. (−1/−2) lies 1.01 eV above the valence-band top and 1.40 eV below the conduction-band bottom.", "Counting from the valence-band top, the study from r²SCAN's energies, in the same gap, has (+2/−1) unsettled at 0.62 eV; (−1/−2) at 1.30 eV. That study's energy at a charge of −1 isn't plain r²SCAN's, whose self-interaction tends to spread a carrier. The trapped hole's energy is taken from its orbital, as calculated in the same structure without that carrier.", "At a charge of −2, its 4 nearest Se (at first 2.68 Å away) move about 0.2 Å inwards. At a charge of −1, with one unpaired electron and 55% of the atoms' spin on one Se, its 4 nearest Se (at first 2.68 Å away) move about 0.2 Å inwards. At a charge of 0, one Se atom nearby moves 1.0 Å, and then has 1 Se at 2.41 Å and 1 Al at 2.42 Å, while one other Se atom moves 0.9 Å towards the site. At a charge of +2, one Se atom nearby moves 3.3 Å, into the empty site, and then has 3 Se at 2.47 to 2.71 Å.", "With self-interaction taken out, the study in r²SCAN traps a hole 1.30 eV from the valence-band top, at a charge of −1. Methods can differ by half an eV or more on such a carrier, even on one structure.", "At a charge of +2 it has in effect become Se on Hg's site beside a vacancy of Se. No barrier to that change was calculated, so a plain vacancy may persist, with other levels. Only the nearest neighbours are listed, so longer bonds may be left out.", "The study in r²SCAN has these doubts, which the hybrid hasn't tested. With the Fermi level at the valence-band top, Al on Hg's site and a distant vacancy of Al together cost 1.9 eV less, so there this vacancy may turn into such a pair.", "The charge −1 is stable by only 0.06 eV, which is within this method's error, so it may not be stable at all. HSE06 often makes so wide a gap too narrow, by a few tenths of an eV or, in the widest, by over 2 eV, so levels may lie further from one edge or both than is given, and one just inside the true gap may be missed.", "The remaining notes are on the crystal's structure and ground state.", "Learned potentials relaxed some other structures of this formula and put them higher, and DFT didn't calculate them, so one may still be lower."]}, "run_times": {"this_property": ["Our DFT code, r²SCAN single point (7 atoms, 4×4×4 k-mesh): 8 s on 4 vCPUs (Intel Xeon).", "Our DFT code, HSE06 single point with band energies (7 atoms, 4×4×4 k-mesh, bands at 1 k-point): 36 s on 16 vCPUs (Intel Xeon).", "Our DFT code, r²SCAN single point with band energies (7 atoms, 5×5×5 k-mesh, bands at 4 k-points): 9 s on 4 vCPUs (Intel Xeon).", "Our DFT code, r²SCAN DFPT Γ-point phonons, permittivity and Born charges with their ground state (7 atoms, 75 k-points, 7×7×7 k-mesh for the density and further k-points of its own for the field's response): 49 s on 16 vCPUs (AMD EPYC).", "pydefect, finite-size charge corrections, 62 runs: 2 to 4 s each on 4 vCPUs, summing to 2.7 min.", "Its runs, timed or not, include those on the perfect crystal, and the semilocal search for the defect's structures."]}}